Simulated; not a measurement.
{"formula": "La3Ni3Ge2", "space_group": "Cmcm", "property": "Bader charges", "method": {"name": "r²SCAN, with Bader's analysis of the density", "program": "our DFT code", "known_error": "In our tests on over 100 crystals, our DFT code's and VASP's mean charges of an element differed by 0.01 e in the median, and by about 0.3 e at most, in perchlorates, where our DFT code's match a calculation with all the electrons."}, "notes": ["Sites are numbered by element in the order of the structure's list, and are given only where an element's atoms differ by 0.05 e or more.", "A Bader charge is not an oxidation state: in a salt it's usually smaller, and in an alloy it also counts how the atoms share the space.", "Our own script averages the atoms' charges, and gives any maximum of the density on a bond between two like atoms of a non-metal or metalloid to those atoms.", "Electrons between the atoms, as in an electride, count as an atom's unless the density has a maximum there."], "structure": {"cell": {"a": 4.235, "b": 10.332, "c": 16.224}, "sites": [["La", "4c", 0, 0.0391, 0.25], ["La", "8f", 0, 0.355, 0.078], ["Ni", "4c", 0, 0.7518, 0.25], ["Ni", "8f", 0, 0.0696, 0.0603], ["Ge", "8f", 0, 0.356, 0.6212]], "relaxed_in": "r²SCAN", "starting_structure": "a calculated one from the Alexandria database"}, "values": {"mean_charges_e": {"La": 1.4, "Ni": -0.74, "Ge": -1.0}, "charges_of_unlike_sites_e": {"Ni1": -0.81, "Ni2": -0.7}, "mean_basin_volumes_Å3": {"La": 23.5, "Ni": 20.0, "Ge": 23.4}}, "ground_state": {"method": "r²SCAN", "program": "our DFT code", "energy_above_hull_meV_per_atom": 89, "magnetic_order": "none"}, "run_times": {"this_property": ["Our DFT code, r²SCAN single point with Bader charges (16 atoms, 288 k-points): 39 s on 16 vCPUs (Intel Xeon)."]}}